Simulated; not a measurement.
{"formula": "Sr4PtIn", "space_group": "C2/c", "property": "plasma frequency and Fermi velocity", "method": {"name": "r²SCAN", "program": "The DFT code and BoltzTraP2 26.3.1", "known_error": "In our tests on 28 metals, its plasma frequencies missed the measured ones by 13% in the median and were mostly too high, most of all in the magnets Fe and FeSn, at 1.7 and 2.6 times the measured."}, "notes": ["BoltzTraP2 interpolated the bands from 1059 irreducible k-points. The sums over the Fermi surface are at 300 K, without spin–orbit coupling. The plasma frequency is Drude's, unscreened. All electrons are taken to have one mean free path λ, which isn't calculated. Correlations that make electrons heavier are left out."], "values": {"plasma_frequency_eV": 2.26, "rms_fermi_velocity_1e5_m_per_s": 3.38, "resistivity_times_mean_free_path_1e-16_ohm_m2": 35.1, "lowest_plasma_frequency_eV": 2.08, "highest_plasma_frequency_eV": 2.49, "resistivity_times_mean_free_path_along_best_axis_1e-16_ohm_m2": 31.7, "resistivity_times_mean_free_path_along_worst_axis_1e-16_ohm_m2": 40.4}, "structure": {"cell": {"a": 9.284, "b": 14.068, "c": 7.102, "beta": 105.44}, "sites": [["Sr", "8f", 0.1066, 0.1641, 0.035], ["Sr", "8f", 0.2088, 0.4255, 0.4179], ["Pt", "4e", 0, 0.0022, 0.25], ["In", "4e", 0, 0.6363, 0.25]], "relaxed_in": "r²SCAN", "starting_structure": "a calculated one from the Alexandria database"}, "ground_state": {"method": "r²SCAN", "program": "dft", "energy_above_hull_meV_per_atom": 70, "magnetic_order": "none"}, "notes_on_the_results": {"notes": ["The plasma frequency is 2.49 eV at 5° from the normal to the ab plane, 2.19 along b and 2.08 at 5° from a, with a root mean square of 2.26. On their own k-mesh, these sums have 0.64 states per eV and atom at the Fermi level.", "The resistivity times λ is 31.7 × 10⁻¹⁶ Ω m² at 2° from the normal to the ab plane, 34.2 along b and 40.4 at 2° from a, with a harmonic mean of 35.1."]}, "run_times": {"this_property": ["r²SCAN single point with band energies, 7 runs (12 atoms, 120 k-points): from 21 s (bands at 53 k-points) to 1.7 min (bands at 1,059 k-points) on 16 vCPUs (Intel Xeon), summing to 6.8 min.", "BoltzTraP2, band interpolation and Boltzmann transport, 4 runs (12 atoms, 8 bands): from 3 s (53 irreducible k-points) to 8 s (1,059 irreducible k-points) on 4 vCPUs (AMD EPYC), summing to 19 s.", "Together these used 1.8 vCPU-hours."]}}